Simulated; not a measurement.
{"formula": "TeSO5", "space_group": "P-1", "property": "electronic permittivity and Born charges", "method": {"name": "HSE06 perturbation theory, with the ions held, on the structure from r²SCAN+rVV10", "program": "dft", "known_error": "In our tests of HSE06 on 19 crystals without moments, the electronic permittivity was typically 2% from the measured one, and at worst 35% too low."}, "notes": ["Those differ slightly, which adds to the error of any difference between the runs, and can by itself fail a check.", "The indices and the reflectance, at normal incidence, hold well below the gap and above the vibrations, and the polarisability is by Clausius and Mossotti's relation. A single permittivity is a mean over directions, and the single index and the reflectance follow from the mean electronic permittivity. The principal indices are listed lowest first, and the birefringence is their spread.", "Tensors have x along a and y in the plane of a and b, and a Born tensor is that of the atom at its site's listed position, with a row for each direction of the field. An element's sites are numbered in the structure's order.", "The structure's stability wasn't tested in HSE06.", "The values leave out spin–orbit coupling.", "The remaining notes are on the crystal's structure and ground state.", "The gap in r²SCAN+rVV10 is typically 20 to 30% too narrow, by our tests.", "With spin–orbit coupling a gap in r²SCAN+rVV10 is usually too narrow, so it needn't be nearer the real one than the gap without."], "caution": "Some of these results are doubtful; see the notes after them.", "values": {"electronic_permittivity": 3.44, "refractive_index": 1.86, "principal_refractive_indices": [1.791, 1.816, 1.955], "birefringence": 0.163, "reflectance_below_the_gap": 0.09, "electronic_polarisability_Å3_per_formula_unit": 10.0, "electronic_permittivity_tensor": [[3.38, 0, -0.21], [0, 3.23, 0.07], [-0.21, 0.07, 3.72]], "born_charges_e": [{"site": "Te1", "mean": 5.13, "tensor": [[4.71, 1.03, -0.9], [0.53, 4.44, 0.1], [0.01, 0.52, 6.26]]}, {"site": "Te2", "mean": 5.12, "tensor": [[4.94, -0.99, -0.44], [0.05, 4.8, -0.24], [-0.99, -0.17, 5.62]]}, {"site": "Te3", "mean": 5.54, "tensor": [[5.9, 0.01, -0.26], [0.62, 4.94, 0.76], [-1.08, 0.12, 5.78]]}, {"site": "Te4", "mean": 5.15, "tensor": [[5.07, 0.3, -0.56], [-0.99, 4.31, 0.13], [-0.43, 0.35, 6.07]]}, {"site": "S1", "mean": 4.13, "tensor": [[3.7, 0.73, -1.23], [0.12, 3.59, 0.19], [0.09, -1.17, 5.1]]}, {"site": "S2", "mean": 4.3, "tensor": [[3.75, -0.67, 0.11], [0.36, 3.87, -0.08], [-0.75, 1.37, 5.29]]}, {"site": "S3", "mean": 4.02, "tensor": [[3.67, 0.29, -0.35], [-0.18, 3.61, 0.34], [-1.83, -1.36, 4.77]]}, {"site": "S4", "mean": 4.43, "tensor": [[4.53, -1.0, -1.08], [-0.53, 3.5, -0.05], [0.66, 1.26, 5.27]]}, {"site": "O1", "mean": -2.06, "tensor": [[-2.02, 0.25, 1.16], [0.17, -0.9, 0.02], [1.26, -0.01, -3.27]]}, {"site": "O2", "mean": -1.46, "tensor": [[-0.95, 0.18, 0.36], [0.33, -2.04, -0.55], [0.16, -0.34, -1.37]]}, {"site": "O3", "mean": -2.01, "tensor": [[-1.47, -0.79, 1.42], [-0.47, -1.53, 0.77], [1.04, 1.18, -3.03]]}, {"site": "O4", "mean": -2.11, "tensor": [[-3.49, 0.56, -0.38], [0.6, -1.56, 0.03], [-0.54, -0.16, -1.28]]}, {"site": "O5", "mean": -1.92, "tensor": [[-1.0, -0.41, -0.11], [-0.35, -3.63, -0.61], [-0.12, -0.66, -1.12]]}, {"site": "O6", "mean": -1.99, "tensor": [[-1.26, 0.21, 0.54], [0.15, -1.04, -0.58], [0.18, -0.73, -3.67]]}, {"site": "O7", "mean": -1.49, "tensor": [[-0.92, 0.11, 0.15], [0.19, -2.06, -0.64], [0.37, -0.39, -1.49]]}, {"site": "O8", "mean": -2.06, "tensor": [[-1.02, -0.42, 0.63], [-0.26, -1.52, 0.73], [0.95, 1.28, -3.62]]}, {"site": "O9", "mean": -1.59, "tensor": [[-1.72, -0.2, -0.24], [-0.14, -1.07, -0.29], [-0.15, -0.01, -1.97]]}, {"site": "O10", "mean": -2.02, "tensor": [[-3.67, 0.58, -0.99], [1.61, -1.2, 0.55], [-0.87, 0.13, -1.19]]}, {"site": "O11", "mean": -2.16, "tensor": [[-4.21, -0.17, -1.34], [-1.21, -0.84, -0.49], [-1.31, -0.07, -1.44]]}, {"site": "O12", "mean": -2.01, "tensor": [[-0.94, 0, 0.32], [-0.06, -1.72, -1.11], [0.36, -1.43, -3.38]]}, {"site": "O13", "mean": -1.64, "tensor": [[-1.05, -0.34, 0.29], [-0.6, -2.23, 0.82], [0.47, 0.62, -1.66]]}, {"site": "O14", "mean": -2.07, "tensor": [[-1.34, 0.06, 0.51], [-0.07, -0.78, 0.15], [0.42, 0.11, -4.1]]}, {"site": "O15", "mean": -1.81, "tensor": [[-2.61, 0.37, -0.6], [0.2, -0.92, 0.23], [-0.58, 0.1, -1.9]]}, {"site": "O16", "mean": -1.66, "tensor": [[-2.55, 0.09, -0.12], [0.05, -0.86, -0.11], [-0.24, -0.01, -1.56]]}, {"site": "O17", "mean": -2.03, "tensor": [[-1.54, 0.88, 1.26], [0.53, -1.93, -0.94], [0.81, -1.15, -2.62]]}, {"site": "O18", "mean": -1.58, "tensor": [[-1.42, -0.49, 0.68], [-0.48, -1.8, 0.37], [0.37, 0.28, -1.52]]}, {"site": "O19", "mean": -1.92, "tensor": [[-2.12, 0.33, 1.0], [0.25, -0.92, -0.44], [1.54, -0.59, -2.74]]}, {"site": "O20", "mean": -2.23, "tensor": [[-0.97, -0.5, 0.19], [-0.45, -4.5, 0.94], [0.22, 0.91, -1.23]]}]}, "structure": {"cell": {"a": 8.175, "b": 8.328, "c": 11.792, "alpha": 82.3, "beta": 71.02, "gamma": 81.26}, "sites": [["Te", "2i", 0.0516, 0.2233, 0.2242], ["Te", "2i", 0.0714, 0.8195, 0.1577], ["Te", "2i", 0.4039, 0.2533, 0.3458], ["Te", "2i", 0.4321, 0.6904, 0.2626], ["S", "2i", 0.1869, 0.3448, 0.601], ["S", "2i", 0.2234, 0.8304, 0.5237], ["S", "2i", 0.2468, 0.388, 0.9565], ["S", "2i", 0.3087, 0.8962, 0.8799], ["O", "2i", 0.0293, 0.8614, 0.5887], ["O", "2i", 0.0819, 0.4856, 0.6545], ["O", "2i", 0.1108, 0.1892, 0.6717], ["O", "2i", 0.1246, 0.9221, 0.8781], ["O", "2i", 0.1403, -0.0041, 0.2154], ["O", "2i", 0.1725, 0.3394, 0.4757], ["O", "2i", 0.1711, 0.5264, 0.0252], ["O", "2i", 0.1991, 0.2313, 0.0376], ["O", "2i", 0.2009, 0.3832, 0.8478], ["O", "2i", 0.2284, 0.6719, 0.2203], ["O", "2i", 0.2583, 0.2749, 0.2438], ["O", "2i", 0.2417, 0.7012, 0.4413], ["O", "2i", 0.2905, 0.9751, 0.4521], ["O", "2i", 0.304, 0.878, 0.0087], ["O", "2i", 0.3024, 0.769, 0.6184], ["O", "2i", 0.3727, 0.3243, 0.5869], ["O", "2i", 0.3914, 0.7377, 0.8286], ["O", "2i", 0.4085, 0.0259, 0.8118], ["O", "2i", 0.446, 0.3749, 0.917], ["O", "2i", 0.4547, 0.4713, 0.3196]], "relaxed_in": "r²SCAN+rVV10", "starting_structure": "a calculated one from the Materials Project"}, "ground_state": {"method": "r²SCAN+rVV10", "program": "dft", "energy_above_hull_meV_per_atom": 0, "magnetic_order": "none"}, "notes_on_the_results": {"notes": ["The field's k-mesh was a little too coarse. So HSE06's response is corrected by two thirds of the change that r²SCAN shows from that mesh to a converged one, since HSE06's electronic permittivity changed by about that share in our tests. Uncorrected, the mean electronic permittivity is 3.41.", "Light that passes straight through the layers has indices of 1.797 and 1.954, which differ by 0.156.", "The remaining notes are on the crystal's structure and ground state.", "The ground state's band edges weren't searched for again with spin–orbit coupling, so its gap with that may be too wide."]}, "run_times": {"this_property": ["HSE06 single point (56 atoms, 4 k-points): 41 s on 16 vCPUs (AMD EPYC).", "HSE06 DFPT permittivity and Born charges with their ground state (56 atoms, 4 k-points): 27 min on 32 vCPUs (AMD EPYC).", "r²SCAN DFPT permittivity and Born charges with their ground state (56 atoms, 4 k-points): 4.0 min on 16 vCPUs (AMD EPYC).", "r²SCAN DFPT permittivity and Born charges with their ground state (56 atoms, 18 k-points, further k-points of its own for the field's response): 59 s on 16 vCPUs (AMD EPYC).", "Together these used 16 vCPU-hours."]}}